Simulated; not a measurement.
{"formula": "KTaO3", "space_group": "Pm-3m", "property": "the electronic and static permittivities, Born charges and optical vibrations at Γ", "method": {"name": "the dielectric response, starting from the crystal as relaxed in revPBE", "program": "our DFT code", "run_in": "revPBE", "as_run": ["Our DFT code calculated the response to a field and the vibrations at Γ by perturbation theory in revPBE, for the relaxed crystal."], "by_quantity": ["birefringence: revPBE, of the electrons alone, at long wavelengths; in size", "refractive index: revPBE, of the electrons alone, at long wavelengths"], "in_general": "Perturbation theory gives the electronic permittivity and, except in most magnets, the Born charges. Where it can't take the ground state's functional, another stands in. Harmonic vibrations give the ions' part. Against measurements, r²SCAN's electronic permittivity was typically 5% off (HSE06's 2%), at worst 31% high or 66% low, and the top frequency 3%. Across 120 crystals, r²SCAN's static permittivity was typically 4% off below 20, and 21% above. Our DFT code gives the electrons' response and force constants. A repeat uses VASP. Our own scripts take slopes where runs give only forces or Berry phases, impose symmetry and sum rules, find the modes, and apply Gonze and Lee's formulas."}, "notes": ["Our DFT code calculated the response to a field and the vibrations at Γ by perturbation theory in revPBE, for the relaxed crystal."], "caution": "Some of these results are doubtful; see the notes after them.", "structure": {"cell": {"a": 4.047}, "sites": [["K", "1a", 0, 0, 0], ["Ta", "1b", 0.5, 0.5, 0.5], ["O", "3c", 0, 0.5, 0.5]], "relaxed_in": "revPBE", "starting_structure": "a measured one from the Crystallography Open Database"}, "values": {"electronic_permittivity": 5.41, "static_permittivity": null, "refractive_index": 2.326, "birefringence": 0, "lowest_optical_vibration_at_Γ_in_cm⁻¹": -128, "highest_vibration_at_Γ_without_the_longitudinal_shift_in_cm⁻¹": 487, "highest_vibration_at_Γ_with_the_longitudinal_shift_in_cm⁻¹": 739}, "notes_on_the_results": {"notes": ["Electronic permittivity ε∞, with the ions held: 5.41. Well below the gap and above the vibrations, the mean gives a refractive index of 2.326.", "Born charges in e, as means over directions: K +1.15, Ta +8.76, O −3.31 (principal values −6.62, −1.65 and −1.65).", "The static permittivity is too unsure to count as a result. A vibration at Γ is imaginary, at 128i cm⁻¹, so in revPBE the crystal would distort, unless zero-point motion or heat holds it. The ions' response holds only at a minimum. Moving the atoms along the vibration at 128i cm⁻¹ would lower the space group to P4mm, R3m or Amm2, or further, depending on how its components are combined. From the electrons and the real vibrations alone, the static permittivity would be 11.8.", "Optical vibrations at Γ, without the longitudinal shift, in cm⁻¹: 128i* (×3), 176* (×3), 270 (×3), 487* (×3). Those marked * are infrared-active. The lowest one's kinetic energy is 74% O and 25% Ta, and the highest one's 100% O. With the field that a long polar wave brings, the highest frequency in any direction is 739 cm⁻¹, and that vibration's kinetic energy is 92% O."], "on_the_method": {"caveats": ["The static permittivity is too unsure to count as a result. A vibration at Γ is imaginary, at 128i cm⁻¹, so in revPBE the crystal would distort, unless zero-point motion or heat holds it."]}}, "run_times": {"this_calculation": ["Our DFT code, revPBE DFPT Γ-point phonons, permittivity and Born charges with their ground state (5 atoms, 256 k-points, 256-point k-mesh for the field's response in a reduced basis): 2.1 min on 4 vCPUs (Intel Xeon)."]}}